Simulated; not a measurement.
{"case": "Sb in place of Ge at the interface of NiGe(101) on Ge(111)", "method": "The results below are calculated by density functional theory, and not measured. Each follows the name of its functional. The learned potential PET-MAD relaxed 247 starting structures. From its lowest and displacements of the best, r²SCAN in our DFT code (PAW, 500 eV, Gaussian smearing of 0.1 eV) relaxed 28 to 0.02 eV/Å on a shifted 3×3 k-mesh, and gave the listed sites' values on 6×5. The slab has a dipole correction. Its two ends are held, at the distance that PET-MAD's relaxation or else the clean cell gave, unless r²SCAN's stress across it was over 0.3 GPa and so reset that. HSE06, also in our DFT code, ran on the whole cell at r²SCAN's structures. Its value is its difference from r²SCAN on 2×2, added to r²SCAN's. Taking that on 2×2 with another shift instead moves the energies and shifts that are given by up to 0.08 eV. For 5 of HSE06's sites our DFT code warned that a state with a gap or unpaired electrons might lie lower, which wasn't pursued. Band edges are the bulk crystal's in the same functional, placed in the cell by the potential at its atoms. For the lower density, only each region's lowest site, and any undistorted rival of a distorted one, were relaxed again by r²SCAN in a wider cell, with spin where they had it and values on 3×3. The meshes leave a change of under about 0.03 eV between the densities unresolved. A site has spin only where a moment is given. Nothing has spin–orbit coupling.", "check_against_measurements": "This method failed its check against measurements: r²SCAN missed 14 segregation and partition energies at silicides and germanides by 0.46 eV (root mean square), against 0.28 eV for guessing zero, though nearly all of those rest on one study each and about half weren't at equilibrium. Its shifts at the lowest site missed 22 measured changes in the effective barrier, mostly at unknown densities of dopant, by 0.26 eV, against 0.29 eV for guessing no change, and had the right sign for only 11 of the 15 that were 0.1 eV or more. No measurement tested the segregation energy from the semiconductor's interior, which site is lowest, the barriers themselves, or any value in HSE06 or at the lower density.", "numerical_checks": "In 24 cases at contacts, r²SCAN single points in VASP came within 0.08 eV of our DFT code's for one segregation energy each and any shift, and a finer k-mesh moved those by up to 0.04 eV. A longer search found no lower site for that energy but for a form of Se in Si that only a dense sheet can take. A slab thinner by a fifth moved four dopants' energies at one contact by up to 0.07 eV from the semiconductor's interior and 0.13 eV from the metal's.", "limits": "This is one ordered interface at 0 K, with one dopant atom in each cell. It has no steps, dislocations, vacancies, clusters or second phases, which can dominate a real sample, and nothing tests whether so much of the dopant would dissolve.", "interface": "Calculated figures here are r²SCAN's, unless another method is named. NiGe (MnP type, space group Pnma, with a = 5.31, b = 3.45 and c = 5.80 Å before straining) is laid with its (101) face on Ge(111), and its [1 0 −1] direction along the semiconductor's [1 0 −1]. The semiconductor has r²SCAN's own lattice, and the contact is strained to fit it, by +2.0% along that direction and +0.7% across it. That leaves it under a mean tension of 2.8 GPa, which a relaxed film lacks. That stress lowers a dopant's energy inside the contact by about 0.09 eV for each 5 Å³ that it adds, and does the opposite for one that shrinks the crystal. This orientation was picked because it fits a small cell, and needn't be the one in which a real film grows. The Ge ends in a plane of 4 Ge. The next plane has 4 Ge, and the one over it 4 Ni and 2 Ge. At the interface, 3 Ge lie off the contact's own sites, and are counted with it. The bonds from the semiconductor to the contact, up to 1.2 times the sum of the covalent radii, are 4 Ge–Ge of 2.43 to 2.53 Å. The slab has 30 Å of the semiconductor under 16 Å of the contact. The contact's far face is held on the strained crystal's sites, and is bare. Hydrogen closes every bond of the semiconductor's far face. The learned potential PET-MAD searched over where each crystal ends and how the two lie, with single atoms of Ni and Ge added or removed, and r²SCAN relaxed 10 of its lowest structures. The lowest of those was taken. Short anneals with that potential then found no lower arrangement of the same atoms, and in r²SCAN another is only 0.17 eV higher. The search may have missed a lower structure, and kept only abrupt ones, so any mixing or further reaction of the two crystals is left out. The structure wasn't compared with a measured one.", "definitions": "The segregation energy is that of the cell with Sb on the lowest site found at the interface, less that with it on the lowest found in one side's interior, both in place of Ge. It is negative where the dopant prefers the interface, which reaches from about 4.8 Å under the boundary to 3.7 Å over it. The boundary is the height at which Ge, below, meets NiGe. The energies in sites count from that lowest site at the interface. Every cell is neutral and has one dopant, so in an interior too the dopants form a sheet. Its carriers can pass to the other side, 1 to 2 nm away, so that reference isn't a bulk crystal's at a set Fermi level. The shift is the doped cell's barrier for electrons less the clean cell's, from the electrostatic potential at the deep atoms of each side, so that it includes any band bending in the first 1 to 2 nm. The barrier for holes changes by as much the other way. A barrier lies between the Fermi level and a band edge of bulk Ge, and is negative where the Fermi level is in that band. Sb was also tried in place of Ni or as an interstitial, with DFT only where the potential put that near the lowest. Sites that replace different atoms are compared at the chemical potentials that the crystals Ge and NiGe set.", "warnings": ["HSE06 had a coarse k-mesh here, on which other contacts' shifts were up to about 0.1 eV off.", "Some of these results are doubtful; see the notes after them."], "dopant_density_in_1e14_per_cm2": 1.79, "segregation_energy_eV": {"from the interior of Ge": {"r2SCAN": -1.25, "HSE06": -1.31}, "from the interior of NiGe": {"r2SCAN": -0.56, "HSE06": -0.54}}, "electron_barrier_shift_eV": {"r2SCAN": 0.05, "HSE06": 0.08}, "lowest_site_at_the_interface": {"relaxed_in": "r2SCAN", "place": "the first atomic layer of NiGe", "sort": "in place of Ge", "height_over_the_boundary_A": 1.1, "neighbours": "2 Ni at 2.64 to 2.69 Å and 3 Ge at 2.66 to 2.80 Å", "replaces_atom": 79, "moved_off_that_site_A": 0.8}, "partition_energy_eV": {"inside NiGe less inside Ge": {"r2SCAN": -0.69, "HSE06": -0.77}}, "barriers_eV": {"r2SCAN": {"clean": {"for electrons": 0.25, "for holes": 0.11}, "doped": {"for electrons": 0.3, "for holes": 0.06}}, "HSE06": {"clean": {"for electrons": 0.46, "for holes": 0.29}, "doped": {"for electrons": 0.54, "for holes": 0.21}}}, "at_a_lower_density_in_r2SCAN": {"dopant_density_in_1e14_per_cm2": 0.9, "segregation_energy_eV": {"from the interior of Ge": -1.12, "from the interior of NiGe": -0.63}, "electron_barrier_shift_eV": 0.03, "neighbours_at_the_interface": "3 Ge at 2.65 to 2.79 Å and 2 Ni at 2.65 to 2.68 Å"}, "sites": [{"relaxed_in": "r2SCAN", "place": "the interior of Ge", "sort": "in place of Ge", "height_over_the_boundary_A": -15.1, "neighbours": "4 Ge at 2.64 to 2.65 Å", "replaces_atom": 33, "counts_as_the_interface": false, "energy_eV": {"r2SCAN": 1.25, "HSE06": 1.31}, "raises_the_upper_ends_levels_against_the_lowers_by_eV": {"r2SCAN": 0.57}}, {"relaxed_in": "r2SCAN", "place": "the sixth atomic layer of Ge", "sort": "in place of Ge", "height_over_the_boundary_A": -8.6, "neighbours": "4 Ge at 2.64 to 2.65 Å", "replaces_atom": 61, "counts_as_the_interface": false, "energy_eV": {"r2SCAN": 1.11}, "raises_the_upper_ends_levels_against_the_lowers_by_eV": {"r2SCAN": 0.51}}, {"relaxed_in": "r2SCAN", "place": "the third atomic layer of Ge", "sort": "in place of Ge", "height_over_the_boundary_A": -4.4, "neighbours": "4 Ge at 2.63 to 2.70 Å", "replaces_atom": 64, "counts_as_the_interface": true, "energy_eV": {"r2SCAN": 0.88, "HSE06": 0.91}, "electron_barrier_shift_eV": {"r2SCAN": -0.48, "HSE06": -0.59}}, {"relaxed_in": "r2SCAN", "place": "the first atomic layer of Ge", "sort": "in place of Ge", "height_over_the_boundary_A": -1.1, "neighbours": "4 Ge at 2.64 to 2.75 Å", "replaces_atom": 84, "counts_as_the_interface": true, "energy_eV": {"r2SCAN": 0.54}, "electron_barrier_shift_eV": {"r2SCAN": -0.3}}, {"relaxed_in": "r2SCAN", "place": "the first atomic layer of NiGe", "sort": "in place of Ge", "height_over_the_boundary_A": 0.8, "neighbours": "1 Ni at 2.43 Å and 3 Ge at 2.59 to 2.74 Å", "replaces_atom": 87, "moved_off_that_site_A": 0.5, "largest_move_of_another_atom_A": 0.6, "counts_as_the_interface": true, "energy_eV": {"r2SCAN": 0.13}, "electron_barrier_shift_eV": {"r2SCAN": 0.03}}, {"relaxed_in": "r2SCAN", "place": "the first atomic layer of NiGe", "sort": "in place of Ge", "height_over_the_boundary_A": 1.0, "neighbours": "2 Ni at 2.52 to 2.53 Å and 2 Ge at 2.61 to 2.65 Å", "replaces_atom": 82, "counts_as_the_interface": true, "energy_eV": {"r2SCAN": 0.12, "HSE06": 0.12}, "electron_barrier_shift_eV": {"r2SCAN": -0.15, "HSE06": -0.19}}, {"relaxed_in": "r2SCAN", "place": "the first atomic layer of NiGe", "sort": "in place of Ge", "height_over_the_boundary_A": 1.1, "neighbours": "2 Ni at 2.64 to 2.69 Å and 3 Ge at 2.66 to 2.80 Å", "replaces_atom": 79, "moved_off_that_site_A": 0.8, "counts_as_the_interface": true, "energy_eV": {"r2SCAN": 0.0, "HSE06": 0.0}, "electron_barrier_shift_eV": {"r2SCAN": 0.05, "HSE06": 0.08}}, {"relaxed_in": "r2SCAN", "place": "the first atomic layer of NiGe", "sort": "in place of Ge", "height_over_the_boundary_A": 1.3, "neighbours": "3 Ni at 2.65 to 2.70 Å and 3 Ge at 2.67 to 2.89 Å", "replaces_atom": 79, "counts_as_the_interface": true, "energy_eV": {"r2SCAN": 0.14}, "electron_barrier_shift_eV": {"r2SCAN": -0.08}}, {"relaxed_in": "r2SCAN", "place": "the interior of NiGe", "sort": "in place of Ge", "height_over_the_boundary_A": 7.2, "neighbours": "6 Ni at 2.49 to 2.61 Å", "replaces_atom": 98, "counts_as_the_interface": false, "energy_eV": {"r2SCAN": 0.56, "HSE06": 0.54}}, {"relaxed_in": "r2SCAN", "place": "the interior of NiGe", "sort": "in place of Ge", "height_over_the_boundary_A": 8.8, "neighbours": "6 Ni at 2.47 to 2.60 Å and 2 Ge at 2.93 to 2.94 Å", "replaces_atom": 135, "counts_as_the_interface": false, "energy_eV": {"r2SCAN": 0.64}}], "change_in_an_electrons_potential_energy": {"about": "In r²SCAN, with the dopant on that lowest site: the median over the other atoms in slices of 4 Å, against the deep atoms of Ge.", "height_over_the_boundary_A": [-30, -26, -21, -18, -15, -10, -6, -2, 2, 6, 10, 14, 17], "eV": [0.0, 0.0, 0.0, 0.0, 0.0, 0.0, 0.01, 0.02, 0.02, -0.03, -0.05, -0.05, -0.05]}, "structures": {"about": "Cartesian positions in Å, both relaxed in r²SCAN. The doped one has the lowest site at the interface, and began from PET-MAD's relaxed structure. Atoms count from 1.", "cell": [[0.0, 6.9508, 0.0], [-8.0261, 0.0, 0.0], [0.0, 0.0, 62.732]], "boundary_z": 39.51, "held_atoms": [1, 2, 7, 8, 13, 14, 19, 20, 25, 26, 27, 28, 125, 126, 127, 128, 129, 130, 131, 132, 145, 146, 147, 148, 149, 150, 151, 152], "clean": ["Ge -0.006 2.322 8.041", "Ge -6.026 3.480 8.822", "Ge -6.026 3.482 11.270", "Ge -4.020 4.640 12.090", "Ge -4.020 4.641 14.545", "Ge -2.014 5.799 15.365", "Ge -2.013 5.797 8.042", "Ge -0.006 0.005 8.822", "Ge -0.007 0.007 11.270", "Ge -6.026 1.164 12.090", "Ge -6.027 1.165 14.545", "Ge -4.020 2.323 15.365", "Ge -4.019 2.322 8.041", "Ge -2.013 3.480 8.822", "Ge -2.013 3.482 11.270", "Ge -0.007 4.640 12.090", "Ge -0.007 4.641 14.545", "Ge -6.027 5.799 15.365", "Ge -6.026 5.797 8.043", "Ge -4.019 0.005 8.822", "Ge -4.020 0.007 11.270", "Ge -2.013 1.164 12.090", "Ge -2.014 1.165 14.545", "Ge -0.007 2.323 15.365", "H -0.006 2.323 6.500", "H -2.013 5.798 6.501", "H -4.019 2.323 6.500", "H -6.025 5.798 6.502", "Ge -2.014 5.800 17.823", "Ge -0.008 0.007 18.643", "Ge -0.009 0.008 21.101", "Ge -6.028 1.166 21.921", "Ge -6.029 1.167 24.379", "Ge -4.024 2.325 25.202", "Ge -4.026 2.326 27.661", "Ge -2.019 3.484 28.479", "Ge -2.022 3.485 30.938", "Ge -0.024 4.648 31.765", "Ge -0.035 4.649 34.227", "Ge -6.049 5.809 35.017", "Ge -4.021 2.324 17.822", "Ge -2.015 3.482 18.642", "Ge -2.015 3.483 21.100", "Ge -0.008 4.640 21.918", "Ge -0.008 4.641 24.375", "Ge -6.029 5.799 25.196", "Ge -6.030 5.801 27.653", "Ge -4.020 6.952 28.466", "Ge -4.017 6.949 30.920", "Ge -2.023 1.163 31.747", "Ge -2.025 1.165 34.204", "Ge -8.017 2.300 34.956", "Ge -6.027 5.800 17.823", "Ge -4.021 0.007 18.643", "Ge -4.021 0.008 21.102", "Ge -2.015 1.166 21.922", "Ge -2.016 1.168 24.381", "Ge -0.009 2.325 25.202", "Ge -0.009 2.327 27.662", "Ge -6.031 3.489 28.486", "Ge -6.033 3.493 30.948", "Ge -4.021 4.641 31.777", "Ge -4.027 4.644 34.248", "Ge -2.035 5.823 35.089", "Ge -0.008 2.324 17.822", "Ge -6.027 3.482 18.642", "Ge -6.027 3.483 21.099", "Ge -4.021 4.640 21.920", "Ge -4.022 4.642 24.378", "Ge -2.013 5.799 25.195", "Ge -2.012 5.799 27.651", "Ge -0.009 0.008 28.477", "Ge -0.008 0.012 30.936", "Ge -6.013 1.166 31.733", "Ge -6.000 1.164 34.180", "Ge -4.014 2.322 35.071", "Ge -6.078 5.811 37.467", "Ge -4.112 6.954 38.382", "Ge -7.964 0.063 40.927", "Ge -7.977 2.307 37.386", "Ge -6.030 3.505 38.293", "Ge -6.641 3.555 40.667", "Ge -2.027 5.845 37.581", "Ge -8.029 0.047 38.395", "Ge -4.671 0.061 40.806", "Ge -4.017 2.326 37.555", "Ge -1.082 3.547 40.487", "Ni -2.275 0.048 42.205", "Ni -6.304 1.597 42.041", "Ni -5.006 1.842 44.483", "Ni -0.967 0.069 44.593", "Ge -3.334 0.061 44.388", "Ge -0.701 1.762 42.848", "Ge -3.906 1.905 42.314", "Ge -6.565 0.069 43.839", "Ni -6.703 0.063 46.106", "Ni -2.711 1.747 46.065", "Ge -5.125 1.802 46.818", "Ge -0.359 1.810 46.152", "Ni -2.264 3.545 42.375", "Ni -6.302 5.488 42.055", "Ni -5.013 5.233 44.486", "Ni -0.892 3.533 44.528", "Ge -3.278 3.539 44.563", "Ge -0.687 5.313 42.870", "Ge -3.919 5.167 42.320", "Ge -6.562 3.535 43.627", "Ni -6.707 3.538 46.000", "Ni -2.712 5.328 46.067", "Ge -5.127 5.274 46.819", "Ge -0.361 5.267 46.146", "Ge -1.939 3.469 38.216", "Ni -1.386 1.806 48.410", "Ni -5.403 0.063 48.461", "Ge -7.751 0.062 48.330", "Ge -2.991 0.062 47.696", "Ni -3.100 0.062 49.995", "Ni -7.123 1.804 49.917", "Ni -5.828 1.801 52.296", "Ni -1.772 0.061 52.331", "Ge -4.134 0.062 52.246", "Ge -1.509 1.803 50.728", "Ge -4.775 1.804 50.064", "Ge -7.402 0.062 51.544", "Ni -7.453 0.061 53.860", "Ni -3.458 1.799 53.819", "Ni -2.141 1.799 56.191", "Ni -6.135 0.061 56.232", "Ge -0.462 0.061 56.109", "Ge -5.868 1.799 54.613", "Ge -1.105 1.799 53.941", "Ge -3.726 0.061 55.438", "Ni -1.385 5.270 48.410", "Ni -5.388 3.538 48.443", "Ge -7.731 3.538 48.306", "Ge -2.971 3.538 47.657", "Ni -3.096 3.537 49.983", "Ni -7.122 5.270 49.917", "Ni -5.828 5.273 52.295", "Ni -1.773 3.537 52.336", "Ge -4.132 3.537 52.239", "Ge -1.509 5.271 50.727", "Ge -4.775 5.271 50.064", "Ge -7.409 3.537 51.545", "Ni -7.453 3.537 53.860", "Ni -3.458 5.274 53.819", "Ni -2.141 5.274 56.191", "Ni -6.135 3.537 56.232", "Ge -0.462 3.537 56.109", "Ge -5.868 5.274 54.613", "Ge -1.105 5.274 53.941", "Ge -3.726 3.537 55.438"], "doped": ["Ge -0.006 2.322 7.834", "Ge -6.026 3.480 8.615", "Ge -6.036 3.489 11.064", "Ge -4.031 4.648 11.884", "Ge -4.039 4.655 14.341", "Ge -2.034 5.813 15.162", "Ge -2.013 5.797 7.836", "Ge -0.006 0.005 8.615", "Ge -0.016 0.014 11.064", "Ge -6.037 1.172 11.885", "Ge -6.046 1.179 14.341", "Ge -4.041 2.338 15.162", "Ge -4.019 2.322 7.834", "Ge -2.012 3.480 8.615", "Ge -2.023 3.489 11.064", "Ge -0.018 4.648 11.884", "Ge -0.026 4.655 14.341", "Ge -6.047 5.813 15.162", "Ge -6.026 5.797 7.836", "Ge -4.019 0.005 8.615", "Ge -4.029 0.014 11.064", "Ge -2.024 1.172 11.885", "Ge -2.033 1.179 14.341", "Ge -0.028 2.338 15.162", "H -0.006 2.323 6.293", "H -2.013 5.798 6.295", "H -4.019 2.323 6.293", "H -6.025 5.798 6.295", "Ge -2.043 5.820 17.621", "Ge -0.038 0.028 18.442", "Ge -0.047 0.036 20.901", "Ge -6.068 1.194 21.722", "Ge -6.077 1.201 24.181", "Ge -4.073 2.360 25.006", "Ge -4.083 2.366 27.467", "Ge -2.075 3.525 28.284", "Ge -2.086 3.531 30.744", "Ge -0.090 4.708 31.566", "Ge -0.110 4.727 34.028", "Ge -6.109 5.856 34.841", "Ge -4.050 2.345 17.620", "Ge -2.045 3.503 18.441", "Ge -2.053 3.510 20.900", "Ge -0.048 4.669 21.719", "Ge -0.056 4.676 24.177", "Ge -6.078 5.834 25.000", "Ge -6.087 5.841 27.459", "Ge -4.078 6.994 28.274", "Ge -4.082 6.995 30.729", "Ge -2.091 1.212 31.561", "Ge -2.102 1.223 34.023", "Ge -8.087 2.382 34.734", "Ge -6.056 5.820 17.621", "Ge -4.051 0.028 18.442", "Ge -4.060 0.035 20.901", "Ge -2.055 1.194 21.723", "Ge -2.064 1.202 24.183", "Ge -0.058 2.361 25.002", "Ge -0.067 2.369 27.461", "Ge -6.091 3.528 28.290", "Ge -6.103 3.537 30.753", "Ge -4.091 4.683 31.575", "Ge -4.106 4.682 34.042", "Ge -2.133 5.873 34.891", "Ge -0.037 2.345 17.620", "Ge -6.057 3.503 18.441", "Ge -6.066 3.510 20.899", "Ge -4.061 4.669 21.722", "Ge -4.070 4.676 24.181", "Ge -2.062 5.834 24.999", "Ge -2.069 5.840 27.457", "Ge -0.067 0.054 28.280", "Ge -0.074 0.067 30.739", "Ge -6.078 1.210 31.548", "Ge -6.068 1.215 34.001", "Ge -4.091 2.371 34.907", "Ge -6.100 5.826 37.303", "Ge -4.193 7.021 38.301", "Sb -8.408 0.676 40.536", "Ge -8.061 2.413 37.150", "Ge -6.111 3.531 38.186", "Ge -6.755 3.628 40.584", "Ge -2.164 5.871 37.384", "Ge -8.115 0.094 37.961", "Ge -4.832 0.045 40.773", "Ge -4.089 2.377 37.405", "Ge -1.203 3.259 40.353", "Ni -2.316 0.032 42.212", "Ni -6.369 1.635 42.000", "Ni -5.028 1.812 44.479", "Ni -0.996 0.001 44.597", "Ge -3.357 0.057 44.387", "Ge -0.756 1.795 43.078", "Ge -3.941 1.903 42.261", "Ge -6.599 0.041 43.776", "Ni -6.694 0.069 46.075", "Ni -2.718 1.751 46.060", "Ge -5.125 1.796 46.815", "Ge -0.372 1.797 46.140", "Ni -2.254 3.546 42.376", "Ni -6.238 5.337 42.133", "Ni -5.017 5.243 44.513", "Ni -0.939 3.614 44.576", "Ge -3.312 3.531 44.535", "Ge -0.641 5.304 42.755", "Ge -3.909 5.160 42.308", "Ge -6.573 3.508 43.645", "Ni -6.713 3.517 46.008", "Ni -2.714 5.312 46.047", "Ge -5.129 5.270 46.824", "Ge -0.346 5.276 46.176", "Ge -2.015 3.524 38.078", "Ni -1.389 1.800 48.409", "Ni -5.399 0.056 48.462", "Ge -7.745 0.059 48.323", "Ge -2.986 0.054 47.681", "Ni -3.095 0.059 49.985", "Ni -7.120 1.799 49.915", "Ni -5.823 1.797 52.294", "Ni -1.772 0.061 52.333", "Ge -4.130 0.060 52.244", "Ge -1.505 1.799 50.728", "Ge -4.770 1.801 50.062", "Ge -7.400 0.059 51.545", "Ni -7.453 0.061 53.860", "Ni -3.458 1.799 53.819", "Ni -2.141 1.799 56.191", "Ni -6.135 0.061 56.232", "Ge -0.462 0.061 56.109", "Ge -5.868 1.799 54.613", "Ge -1.105 1.799 53.941", "Ge -3.726 0.061 55.438", "Ni -1.387 5.268 48.413", "Ni -5.385 3.534 48.443", "Ge -7.732 3.534 48.308", "Ge -2.970 3.534 47.652", "Ni -3.086 3.534 49.978", "Ni -7.116 5.268 49.921", "Ni -5.823 5.273 52.293", "Ni -1.770 3.535 52.337", "Ge -4.127 3.535 52.240", "Ge -1.504 5.273 50.731", "Ge -4.767 5.267 50.062", "Ge -7.403 3.533 51.546", "Ni -7.453 3.537 53.860", "Ni -3.458 5.274 53.819", "Ni -2.141 5.274 56.191", "Ni -6.135 3.537 56.232", "Ge -0.462 3.537 56.109", "Ge -5.868 5.274 54.613", "Ge -1.105 5.274 53.941", "Ge -3.726 3.537 55.438"]}, "notes_on_the_results": {"warnings": ["On some of the other sites r²SCAN's Fermi level reaches a band edge, which limits their shifts.", "In r²SCAN a site about halfway to the interior of Ge differs from the like site there by −0.14 eV, so that reference depends on its depth or its neighbours."]}, "run_times": ["r²SCAN relaxation in our DFT code, 34 runs (152 to 153 atoms): 478 to 1,014 s each on 16 vCPUs (AMD EPYC).", "search of the dopant's sites with the learned potential PET-MAD (152 atoms): 439 s on 16 vCPUs (Intel Xeon).", "r²SCAN single point in our DFT code, 14 runs (2 to 152 atoms): 5 to 222 s each on 16 vCPUs (AMD EPYC, Intel Xeon).", "r²SCAN single point in our DFT code, 19 runs (152 to 304 atoms): 239 to 463 s each on 32 vCPUs (AMD EPYC).", "HSE06 single point in our DFT code, 12 runs (152 atoms): 235 to 514 s each on 32 vCPUs (AMD EPYC).", "r²SCAN relaxation in our DFT code, 5 runs (304 atoms): 724 to 1,149 s each on 32 vCPUs (AMD EPYC).", "r²SCAN band edges of a bulk crystal in our DFT code, 2 runs (2 atoms): 6 to 7 s each on 16 vCPUs (AMD EPYC).", "HSE06 band edges of a bulk crystal in our DFT code (2 atoms): 9 s on 16 vCPUs (AMD EPYC)."]}